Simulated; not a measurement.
{"formula": "MgV2O2F6", "space_group": "C2", "property": "magnetic ordering temperature, exchange couplings and magnons", "method": {"name": "r²SCAN+U (U = 1 eV on V) fit to collinear orders' energies, with a classical Monte Carlo", "program": "The DFT code and UppASD 6.0.2", "known_error": "On oxides and fluorides with a U it was mostly too low, and came within a quarter of the measured ordering temperature for 7 of 9 in our first test but only 1 of 11 in a second, where it gave 0.1 to 2 times the measured one, and it was far too high for a ferromagnetic iodide."}, "notes": ["These values belong to the calculated collinear order, which may well not be the real one, and another order would have others.", "The couplings are from the energies of collinear orders, with the relaxed crystal held. 16 runs were made, in cells of up to 22 atoms. The k-meshes have 32 to 64 points.", "The Curie–Weiss temperature is much rougher than an ordering temperature, and can have the wrong sign where couplings compete.", "A coupling's neighbours are the number of such pairs that an atom of its first site has, on average.", "With the same couplings, quantum spins S would have mean-field and Curie–Weiss temperatures (S + 1)/S times as large as these classical ones.", "With a U the couplings and magnons may still be too strong. Classical spins order too low, which can hide that in the temperature.", "The remaining notes are on the crystal's structure and ground state.", "In our tests on five chlorides and bromides, the gap in r²SCAN with a U was up to 1.5 eV too narrow. We have tested no fluoride, whose gap may be several eV too narrow.", "r²SCAN+U can choose the wrong magnetic order, or give one to a crystal that really has none.", "A U can give moments to a compound with one d electron that really has none, as it does the metal SrVO₃, and VO₂, whose ions really pair."], "caution": "Some of these results are doubtful; see the notes after them.", "values": {"curie_temperature_K": 44, "mean_field_temperature_K": 174, "curie_weiss_temperature_K": 174, "model_keeps_the_order": true, "magnon_bandwidth_meV": 166, "mean_spins_with_what_they_induce_μB": {"V": 1.0}, "chief_couplings": [{"pair": "V–V", "distance_Å": 3.42, "neighbours": 2, "J_meV": 19.7}, {"pair": "V–V", "distance_Å": 3.74, "neighbours": 2, "J_meV": 1.1}, {"pair": "V–V", "distance_Å": 4.59, "neighbours": 2, "J_meV": 1.4}, {"pair": "V–V", "distance_Å": 4.72, "neighbours": 2, "J_meV": 0.22}, {"pair": "V–V", "distance_Å": 5.1, "neighbours": 1, "J_meV": -0.02}, {"pair": "V–V", "distance_Å": 6.42, "neighbours": 1, "J_meV": 0.0}, {"pair": "V–V", "distance_Å": 6.58, "neighbours": 2, "J_meV": 0.17}]}, "structure": {"cell": {"a": 13.388, "b": 4.59, "c": 4.718, "beta": 106.05}, "sites": [["Mg", "2a", 0, 0, 0], ["V", "4c", 0.196, 0.4892, 0.2331], ["O", "4c", 0.2049, 0.2578, 0.5045], ["F", "4c", 0.0852, 0.7399, 0.273], ["F", "4c", 0.0919, 0.2909, 0.9334], ["F", "4c", 0.2015, 0.7887, 0.9177]], "relaxed_in": "r²SCAN+U (U = 1 eV on V)", "starting_structure": "a calculated one from the Materials Project"}, "ground_state": {"method": "r²SCAN+U", "program": "dft", "energy_above_hull_meV_per_atom": 90, "magnetic_order": "ferromagnetic", "kind_of_order_is_decided_in_this_method": false}, "notes_on_the_results": {"notes": ["They are fitted to E = −Σ J e·e over pairs of unit vectors, so a positive J favours parallel spins. There are 7 couplings, out to 6.6 Å, which take in those of longer bonds. The fit has no separate term for one bond within that reach, at 6.58 Å, so its coupling is either missing or taken in by others. The fit misses the energies by 0.00 meV per spin, where those energies span 42 meV per spin.", "All of one atom's couplings add up to: V +45.0 meV.", "This order isn't quite stable in the model, but cooling it in UppASD finds nothing that is lower by a thousandth of its energy.", "In one direction its order has next to no stiffness, since its layers or chains are hardly coupled or since couplings cancel, and a lone layer or chain of such spins never quite orders. So the Monte Carlo's figure is only an estimate: the temperature at which the order spreads across the finite sample that was simulated, or across one of its layers. Whether and where the real crystal orders would depend on its anisotropy and on quantum fluctuations, which are left out.", "The magnons are from linear spin-wave theory without anisotropy, and some spins twist almost freely, at least in one direction, so no stiffness is given for the long waves.", "The remaining notes are on the crystal's structure and ground state.", "Another structure of this formula, one from the Materials Project in space group P1, lies 28 meV per atom below the crystal.", "The magnetic order is undecided, since the lowest states are too close to rank with confidence."]}, "run_times": {"this_property": ["r²SCAN+U single point, 11 runs (spin-polarised): from 18 s (11 atoms, 64 k-points) to 39 s (22 atoms, 36 k-points) on 4 vCPUs (Intel Xeon), summing to 5.5 min.", "r²SCAN+U single point, 5 runs (22 atoms, 36 k-points, spin-polarised): 9 to 19 s each on 16 vCPUs, summing to 69 s.", "UppASD, classical Heisenberg Monte Carlo temperature scan with the model's ground state and spin waves (2 spins and 12 couplings per cell, supercells of some thousands of spins): 25 s on 16 vCPUs (AMD EPYC).", "Together these used 47 vCPU-minutes."]}}